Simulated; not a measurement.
{"formula": "BiSeI", "space_group": "P2_1/m", "property": "effective masses", "method": {"name": "r²SCAN+rVV10 without spin–orbit coupling or phonons, as the bare bands' conductivity masses, averaged over each edge's carriers at 300 K", "program": "The DFT code and BoltzTraP2 26.3.1"}, "notes": ["The layers lie in the ab plane.", "A carrier's mass is the harmonic mean over directions.", "The distance to the next band is the least at one k-point, among the states within 0.1 eV of the edge.", "Spin–orbit coupling on its heavy atoms can change the masses markedly.", "Coordinates of k are in the reciprocal axes of the conventional cell.", "The remaining notes are on the crystal's structure and ground state.", "Without spin–orbit coupling, the gap in r²SCAN+rVV10 of a compound of Pb, Bi or Po can be far wider than the real one, as it is in PbTe and Bi₂Te₃.", "With spin–orbit coupling a gap in r²SCAN+rVV10 is usually too narrow, so it needn't be nearer the real one than the gap without."], "caution": "Some of these results are doubtful; see the notes after them.", "values": {"electron_mass_mₑ": 0.28, "electron_masses_by_direction_mₑ": {"along b": 0.19, "at 8° from a": 0.22, "at 8° from the normal to the ab plane": 1.1}, "electron_mass_within_layers_mₑ": 0.2, "electron_density_of_states_mass_mₑ": 0.33, "effective_density_of_conduction_states_at_300_K_per_cm3": 4.8e+18, "conduction_bottom_at": "zone-boundary point k = (0, 0, 0.5)", "distance_to_the_next_conduction_band_eV": 0.7, "hole_mass_mₑ": 1.6, "hole_masses_by_direction_mₑ": {"at 13° from [101]": 1.1, "along b": 1.8, "at 19° from [10−1]": 2.2}, "hole_mass_within_layers_mₑ": 1.5, "hole_density_of_states_mass_mₑ": 3.8, "effective_density_of_valence_states_at_300_K_per_cm3": 1.8e+20, "valence_top_at": "near k = (0.44, 0.11, 0)", "distance_to_the_next_valence_band_eV": 0.16}, "structure": {"cell": {"a": 7.513, "b": 4.218, "c": 6.795, "beta": 92.44}, "sites": [["Bi", "2e", 0.2214, 0.25, 0.0178], ["Se", "2e", 0.9223, 0.25, 0.7554], ["I", "2e", 0.6031, 0.25, 0.2804]], "relaxed_in": "r²SCAN+rVV10", "starting_structure": "a calculated one from the Open Quantum Materials Database"}, "ground_state": {"method": "r²SCAN+rVV10", "program": "dft", "energy_above_hull_meV_per_atom": 8, "magnetic_order": "none"}, "notes_on_the_results": {"notes": ["The remaining notes are on the crystal's structure and ground state.", "The crystal lies 8 meV per atom above another structure of this formula, a measured one (COD 2010577) in space group Pnma."], "on_the_method": {"known_error": "Spin–orbit coupling takes much of this crystal's gap, so these masses can be far off, which our tests don't cover."}}, "run_times": {"this_property": ["r²SCAN+rVV10 single point with band energies, 3 runs (6 atoms, 48 k-points): from 9 s (bands at 21 k-points) to 21 s (bands at 77 k-points) on 4 vCPUs (Intel Xeon), summing to 40 s.", "r²SCAN+rVV10 single point with band energies, 4 runs (6 atoms, 48 k-points): from 6 s (bands at 288 k-points) to 17 s (bands at 320 k-points) on 16 vCPUs, summing to 47 s.", "BoltzTraP2, band interpolation and Boltzmann transport (6 atoms, 3 bands, 606 irreducible k-points): 23 s on 4 vCPUs (AMD EPYC).", "Together these used 17 vCPU-minutes."]}}